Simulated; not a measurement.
{"formula": "NbNiGa", "space_group": "F-43m", "property": "large polarons", "method": {"name": "r²SCAN, by Fröhlich's model and Feynman's solution of it, from the band masses, the Born charges and the vibrations at Γ", "program": "dft", "known_error": "In our tests on six simple semiconductors and halides, the electrons' coupling lay within 20% of the value that follows from measurements in five (listed by Devreese, arXiv:cond-mat/0004497) and was half of it in CuCl (whose measured phonon we took from memory), and holes, edges of d or f bands and compounds of Pb, Bi or Po weren't tested."}, "notes": ["Masses are in electron masses, at the polar phonons' energy from each band edge, and α is the Fröhlich coupling. The model leaves out short-range forces, which can trap a carrier whatever its α.", "The remaining notes are on the crystal's structure and ground state.", "In an intermetallic compound, boride, carbide or silicide of a transition metal, the gap in r²SCAN can be too wide as well as too narrow."], "caution": "Some of these results are doubtful; see the notes after them.", "values": {"electron_frohlich_coupling": 0.096, "electron_polaron_binding_meV": 3.6, "electron_polaron_mass_m_e": 0.44, "hole_frohlich_coupling": 0.066, "hole_polaron_binding_meV": 2.5, "hole_polaron_mass_m_e": 0.22, "mean_longitudinal_polar_phonon_meV": 38}, "structure": {"cell": {"a": 5.71}, "sites": [["Nb", "4a", 0, 0, 0], ["Ni", "4c", 0.25, 0.25, 0.25], ["Ga", "4b", 0.5, 0.5, 0.5]], "relaxed_in": "r²SCAN", "starting_structure": "a calculated one from the Alexandria database"}, "ground_state": {"method": "r²SCAN", "program": "dft", "energy_above_hull_meV_per_atom": 0, "magnetic_order": "none"}, "notes_on_the_results": {"notes": ["ε∞ is 28.98 and ε₀ is 36.5, and 1/ε∞ − 1/ε₀, as a mean over directions, is 0.00712. The longitudinal polar modes that screen most lie at about 38 meV.", "Electrons, at X: the conductivity mass is 0.43, and α uses ⟨√m⟩² = 0.50. Summed over the polar modes, α is 0.10, and with a mean phonon of 38 meV the length √(ħ/2mω) is 14.3 Å. The polaron is bound by 3.6 meV, and its mass is 0.44. With the band's anisotropy, the coupling is taken to add to the polaron's mass as α = 0.12 would in a round band. By direction and band, the masses run from about 0.28 to 1.8 or more, so one mass stands for them only roughly.", "Holes, at X: the conductivity mass is 0.22, and α uses ⟨√m⟩² = 0.24, over 2 bands. Summed over the polar modes, α is 0.07, and with a mean phonon of 38 meV the length √(ħ/2mω) is 20.5 Å. The polaron is bound by 2.5 meV, and its mass is 0.22. By direction and band, the masses run from about 0.10 to 0.45 or more, so one mass stands for them only roughly.", "With so narrow a calculated gap, ε∞ and a light band's mass can be far off, and the polarons' values with them."]}, "run_times": {"this_property": ["r²SCAN DFPT Γ-point phonons, permittivity and Born charges with their ground state (3 atoms, 9×9×9 k-mesh, 14×14×14 k-mesh for the density and further k-points of its own for the field's response): 39 s on 4 vCPUs (AMD EPYC).", "r²SCAN single point with band energies (3 atoms, 8×8×8 k-mesh, bands at 56 k-points): 6 s on 4 vCPUs (AMD EPYC).", "Together these used 3.0 vCPU-minutes."]}}